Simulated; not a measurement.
{"formula": "Ni2Pd2Zn3", "space_group": "R-3m", "property": "Bader charges", "method": {"name": "r²SCAN, with Bader's analysis of the density", "program": "our DFT code", "known_error": "In our tests on over 100 crystals, our DFT code's and VASP's mean charges of an element differed by 0.01 e in the median, and by about 0.3 e at most, in perchlorates, where our DFT code's match a calculation with all the electrons."}, "notes": ["Sites are numbered by element in the order of the structure's list, and are given only where an element's atoms differ by 0.05 e or more.", "A Bader charge is not an oxidation state: in a salt it's usually smaller, and in an alloy it also counts how the atoms share the space.", "Our own script averages the atoms' charges, and gives any maximum of the density on a bond between two like atoms of a non-metal or metalloid to those atoms.", "Electrons between the atoms, as in an electride, count as an atom's unless the density has a maximum there."], "structure": {"cell": {"a": 4.141, "c": 18.122}, "sites": [["Ni", "6c", 0, 0, 0.139], ["Pd", "6c", 0, 0, 0.2836], ["Zn", "3a", 0, 0, 0], ["Zn", "6c", 0, 0, 0.433]], "relaxed_in": "r²SCAN", "starting_structure": "a calculated one from the Alexandria database"}, "values": {"mean_charges_e": {"Ni": -0.08, "Pd": -0.49, "Zn": 0.38}, "charges_of_unlike_sites_e": {"Zn1": 0.43, "Zn2": 0.35}, "mean_basin_volumes_Å3": {"Ni": 12.2, "Pd": 16.1, "Zn": 11.0}}, "ground_state": {"method": "r²SCAN", "program": "our DFT code", "energy_above_hull_meV_per_atom": 103, "magnetic_order": "none"}, "notes_on_the_results": {"notes": ["The remaining notes are on the crystal's structure and ground state.", "The crystal's relaxation began in space group C2/m with 7 atoms in the primitive cell, and ended within 0.03 Å of the higher symmetry of space group R-3m."]}, "run_times": {"this_property": ["Our DFT code, r²SCAN single point with Bader charges (7 atoms, 1,008 k-points): 17 s on 16 vCPUs (AMD EPYC)."]}}